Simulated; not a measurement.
{"formula": "Y5Sn2Sb2", "space_group": "Cmce", "property": "orbital make-up of the electronic states", "method": {"name": "r²SCAN+rVV10, with Löwdin's projections of the states", "program": "our DFT code", "known_error": "In our tests on 61 crystals, our DFT code and VASP agreed within 0.05 eV on a centre and 1 point on a share nine times in ten, but another choice of orbitals often changes a share by 10 to 60% of itself, and typically moves a centre by 0.1 eV, or by 0.3 for an early metal's d and 0.7 for a metal's p."}, "notes": ["Our DFT code projects the states on free atoms' orbitals, made orthogonal by Löwdin's method, and our own script averages over energy, so counts and shares are approximate.", "A shell's centre is the mean energy of the middle 80% of its filled states, over all its element's atoms, and its marks are the means around their 10% and 90% points. Its count includes its share of the bonds, so a formally empty shell has one too.", "Energies are from the Fermi level, and states are counted down to −17 eV. A shell may have gaps between its marks, so its centre is a mean and needn't be a level. Weight in a distant band can pull a mark far out, and the centre too.", "Densities of states are of both spins, and are converged to about 5%, except beside narrow peaks and in dips. Those at the Fermi level are averaged over about 0.1 eV, so beside a steep edge they take in its tail.", "The rest of the states lies in shells that aren't named, such as most elements' outer s, or in no orbital, as between the atoms. Most metals' empty p shells aren't projected on, so their neighbours' counts and shares take in part of that weight.", "The d shell of Y is wide enough to take in part of the neighbours' states, so its weight in the filled states and at the Fermi level can be too high.", "These states are calculated without spin–orbit coupling, which would split Sb 5p and Sn 5p."], "caution": "The crystal's structure or ground state is in some doubt; see the notes after the results.", "structure": {"cell": {"a": 15.334, "b": 8.117, "c": 8.142}, "sites": [["Y", "4a", 0, 0, 0], ["Y", "16g", 0.1353, 0.1658, 0.3362], ["Sn", "8f", 0, 0.1366, 0.6363], ["Sb", "8d", 0.2027, 0, 0]], "relaxed_in": "r²SCAN+rVV10", "starting_structure": "a calculated one from the Alexandria database"}, "values": {"filled_shells": {"Y 4d": {"electrons_per_atom": 2.1, "centre_eV": -2.28, "lower_mark_eV": null, "upper_mark_eV": -0.3}, "Sn 5s": {"electrons_per_atom": 1.3, "centre_eV": -7.72, "lower_mark_eV": -8.6, "upper_mark_eV": -5.7}, "Sn 5p": {"electrons_per_atom": 3.1, "centre_eV": -2.35, "lower_mark_eV": -4.3, "upper_mark_eV": -1.2}, "Sb 5s": {"electrons_per_atom": 1.5, "centre_eV": -9.74, "lower_mark_eV": -10.1, "upper_mark_eV": -8.7}, "Sb 5p": {"electrons_per_atom": 3.9, "centre_eV": -2.91, "lower_mark_eV": -4.2, "upper_mark_eV": -1.6}}, "states_at_the_fermi_level_per_eV_per_atom": 0.58, "mean_states_per_eV_per_atom_in_ranges_from_the_fermi_level": {"−1.5 to 0 eV": 0.36, "−0.3 to 0 eV": 0.5, "0 to 0.3 eV": 0.79, "0 to 1.5 eV": 0.68}, "shares_at_the_fermi_level_percent": {"Y 4d": 86, "Sn 5p": 5, "Sb 5p": 2, "the rest": 7}, "states_at_the_fermi_level_per_eV_per_atom_of_its_element": {"Y 4d": 0.89, "Sn 5s": 0.009, "Sn 5p": 0.12, "Sb 5s": 0.007, "Sb 5p": 0.049}}, "ground_state": {"method": "r²SCAN+rVV10", "program": "our DFT code", "energy_above_hull_meV_per_atom": 11, "magnetic_order": "ferromagnetic"}, "notes_on_the_results": {"notes": ["Part of Y 4d lies far down, among the s bands, which pull its lower mark down to −6.6 eV, so that isn't given as a value.", "Within 1.5 eV of the Fermi level the density of states, per eV and atom and averaged over about 0.1 eV, is highest (0.91) at the lower end of that range. Within 1.5 eV of the Fermi level it is lowest (0.014) at −0.90 eV.", "The remaining notes are on the crystal's structure and ground state.", "DFT often gives a metal weak moments that the real one lacks, so this one's may not be real."]}, "run_times": {"this_property": ["Our DFT code, r²SCAN+rVV10 single point with density of states (18 atoms, 5×5×5 k-mesh, 648-point k-mesh for the density of states, spin-polarised): 3.0 min on 16 vCPUs (AMD EPYC)."]}}